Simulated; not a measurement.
{"formula": "Sr2PtHfO6", "space_group": "C2/m", "property": "lattice thermal conductivity", "of": {"temperature_K": 300}, "method": {"name": "harmonic phonons by finite displacements in r²SCAN", "program": "Our DFT code for the forces and phonopy 4.13 for the interpolation, with our own scripts for the force constants and sums", "known_error": "In our tests of r²SCAN, 11 of 136 crystals with a measured structure had an imaginary mode, and in 7 crystals whose lowest mode was at 20i to 73i cm⁻¹, VASP's lay within 9 cm⁻¹ of it."}, "notes": ["Wavevectors q are in the reciprocal axes of the conventional cell.", "The values leave out spin–orbit coupling.", "The remaining notes are on the crystal's structure and ground state.", "In our tests on compounds of Rh, Ir, Pd, Pt or Au with oxygen or a halogen, the gap in r²SCAN was typically 30 to 50% narrower than HSE06's, which may itself be too wide."], "caution": "Some of these results are doubtful; see the notes after them.", "structure": {"cell": {"a": 9.821, "b": 5.658, "c": 5.724, "beta": 125.46}, "sites": [["Sr", "4i", 0.2515, 0, 0.7564], ["Pt", "2a", 0, 0, 0], ["Hf", "2d", 0, 0.5, 0.5], ["O", "4i", 0.247, 0, 0.3093], ["O", "8j", 0.0334, 0.247, 0.7862]], "relaxed_in": "r²SCAN", "starting_structure": "a calculated one, made by putting other elements into a structure from the Materials Project or the Crystallography Open Database and relaxing it with the learned potential PET-OMat"}, "values": {"conductivity_W_per_m_K": null}, "ground_state": {"method": "r²SCAN", "program": "our DFT code", "energy_above_hull_meV_per_atom": 0, "magnetic_order": "none"}, "notes_on_the_results": {"notes": ["No conductivity was calculated, since the Boltzmann equation needs every phonon to be real.", "There are imaginary modes at 1 of the 6 wavevectors that were calculated. The lowest calculated mode is 54i cm⁻¹ at the zone-boundary point q = (1, 0, 0). It has 61% of its kinetic energy on O and 39% on Sr. O moves furthest. So the crystal would distort at 0 K, unless zero-point motion prevents it. Heat can make such a structure stable, which harmonic phonons can't show."]}, "run_times": {"this_property": ["Our DFT code, r²SCAN single point, 23 runs (10 atoms, 192 k-points): 26 to 45 s each on 4 vCPUs (AMD EPYC), summing to 12 min.", "Our DFT code, r²SCAN single point, 62 runs (20 atoms, 96 k-points): 12 to 27 s each on 16 vCPUs (AMD EPYC), summing to 16 min.", "Our DFT code, r²SCAN DFPT permittivity and Born charges with their ground state (10 atoms, 5×5×5 k-mesh, further k-points of its own for the field's response): 27 s on 16 vCPUs (AMD EPYC).", "phonopy, phonon spectrum and thermal properties from given force constants (10 atoms): 6 s on 4 vCPUs (AMD EPYC).", "phonopy, phonon density of states from given force constants (10 atoms): 4 s on 4 vCPUs (AMD EPYC).", "Together these used 5.2 vCPU-hours."]}}